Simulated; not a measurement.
{"formula": "MgCrV3S8", "space_group": "R3m", "property": "band gap", "method": {"name": "HSE06, without phonons or spin–orbit coupling", "program": "The DFT code, with its own PAW data", "known_error": "In our tests on 44 magnetic insulators of 3d metals, HSE06 missed the measured gap, mostly an edge of absorption, by 0.7 eV on average, and was usually too wide."}, "notes": ["HSE06 can open a false gap in a magnetic chalcogenide, pnictide or intermetallic compound of V, Cr, Fe, Co or Ni that is really a metal, or make a real gap far too wide: in one of our tests three times the measured one.", "The remaining notes are on the crystal's structure and ground state.", "Without a U, r²SCAN can turn an insulating sulfide or selenide with moments into a metal, as r²SCAN did GaV₄S₈ in our tests, though most such metals had no gap in HSE06 either.", "r²SCAN can give a metal moments that are too large, or that the real one lacks, and can choose the wrong order."], "caution": "The crystal's structure or ground state is in some doubt; see the notes after the results.", "structure": {"cell": {"a": 6.945, "c": 17.455}, "sites": [["Mg", "3a", 0, 0, 0], ["Cr", "3a", 0, 0, 0.3707], ["V", "9b", 0.1861, 0.8139, 0.1995], ["S", "3a", 0, 0, 0.1355], ["S", "3a", 0, 0, 0.6194], ["S", "9b", 0.1621, 0.8379, 0.454], ["S", "9b", 0.1826, 0.8174, 0.9466]], "relaxed_in": "r²SCAN", "starting_structure": "a calculated one from the Materials Project"}, "values": {"band_gap_eV": 1.15, "gap_type": null, "least_direct_gap_eV": null}, "ground_state": {"method": "r²SCAN", "program": "dft", "energy_above_hull_meV_per_atom": 39, "band_gap_eV": 0.0, "magnetic_order": "ferromagnetic", "kind_of_order_is_decided_in_this_method": false}, "notes_on_the_results": {"notes": ["By itself the majority spin has a gap of 1.15 eV, and the minority spin one of 1.64.", "The band edges were sought over the whole zone, but the least direct gap wasn't.", "HSE06's state is the lowest that the DFT code found in a search among other orbitals, spin states and valences, in the ground state's cell and magnetic order.", "It lies 23 meV per atom below the state that HSE06 reaches without a search, which has no gap.", "Its electrons have less symmetry than the structure, which wasn't relaxed in that state.", "A distortion would probably widen the gap.", "The search can miss a lower state, and doesn't try orders of the charges or orbitals that need a larger cell.", "The gap is from a k-mesh of 64 points, and changes by under 1% on one of 216.", "The structure was relaxed as a metal's, since r²SCAN leaves it no gap.", "The remaining notes are on the crystal's structure and ground state.", "The magnetic order is undecided, since the lowest states are too close to rank with confidence."]}, "run_times": {"this_property": ["HSE06 single point (13 atoms, 4×4×4 k-mesh, spin-polarised): 64 s on 16 vCPUs (Intel Xeon).", "HSE06 search for a lower state of the electrons (13 atoms, 4×4×4 k-mesh, spin-polarised): 11 min on 16 vCPUs (Intel Xeon).", "HSE06 single point with a search for the band edges (13 atoms, 4×4×4 k-mesh, spin-polarised): 73 s on 16 vCPUs (Intel Xeon).", "HSE06 single point with a search for the band edges, on a denser k-mesh (13 atoms, 6×6×6 k-mesh, spin-polarised): 3.4 min on 16 vCPUs (Intel Xeon).", "Together these used 4.4 vCPU-hours."]}}